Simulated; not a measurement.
{"formula": "Ba3BiN", "space_group": "P6_3/mmc", "property": "infrared spectrum", "method": {"name": "r²SCAN+rVV10, from the harmonic vibrations at Γ and the Born charges, with the response to a field in r²SCAN", "program": "dft", "known_error": "In our tests of r²SCAN on 200 measured infrared and Raman lines of 41 crystals, half of the frequencies were within 1.6% and nine in ten within 7%, soft ones worst, but no intensity was compared with a measurement."}, "notes": ["By symmetry, the optical modes are A1g + E1g + 3E2g, seen in Raman spectra alone; 2A2u + 3E1u, seen in infrared spectra alone; and A2g + 2B1g + B1u + 2B2u + 2E2u, seen in neither.", "The lines are at their harmonic, transverse frequencies. Stability away from Γ wasn't calculated. Intensities are areas, averaged over directions and for a mole of the formula as it's written. A relative one has the largest as 100, and is null where symmetry forbids the line. Brackets give the direction of the field that is absorbed. Only the main shares of the kinetic energy are given. A line with no motion named may still stretch bonds.", "The values leave out spin–orbit coupling.", "The remaining notes are on the crystal's structure and ground state.", "Without spin–orbit coupling, the gap in r²SCAN+rVV10 of a compound of Pb, Bi or Po can be far wider than the real one, as it is in PbTe and Bi₂Te₃.", "With spin–orbit coupling a gap in r²SCAN+rVV10 is usually too narrow, so it needn't be nearer the real one than the gap without."], "caution": "The crystal's structure or ground state is in some doubt; see the notes after the results.", "values": {"infrared_active_lines": 5, "strongest_line_cm-1": 329, "its_intensity_km_per_mol": 2606, "total_intensity_km_per_mol": 5072, "highest_polar_longitudinal_frequency_cm-1": 386, "lines": [{"frequency_cm-1": 35, "symmetry": "A2g", "relative_intensity": null, "raman_active": false, "kinetic_energy": "Ba 100%"}, {"frequency_cm-1": 47, "symmetry": "A2u (∥ c)", "relative_intensity": 6, "raman_active": false, "kinetic_energy": "Bi 67%, Ba 33%"}, {"frequency_cm-1": 49, "symmetry": "E2g", "relative_intensity": null, "raman_active": true, "kinetic_energy": "Bi 64%, Ba 36%"}, {"frequency_cm-1": 50, "symmetry": "E1g", "relative_intensity": null, "raman_active": true, "kinetic_energy": "Ba 100%"}, {"frequency_cm-1": 50, "symmetry": "B1g", "relative_intensity": null, "raman_active": false, "kinetic_energy": "Bi 100%"}, {"frequency_cm-1": 53, "symmetry": "B1u", "relative_intensity": null, "raman_active": false, "kinetic_energy": "Ba 100%"}, {"frequency_cm-1": 60, "symmetry": "E1u (⊥ c)", "relative_intensity": 10, "raman_active": false, "kinetic_energy": "Bi 64%, Ba 36%"}, {"frequency_cm-1": 73, "symmetry": "E2g", "relative_intensity": null, "raman_active": true, "kinetic_energy": "Ba 64%, Bi 36%"}, {"frequency_cm-1": 84, "symmetry": "E2u", "relative_intensity": null, "raman_active": false, "kinetic_energy": "Ba 100%"}, {"frequency_cm-1": 97, "symmetry": "E1u (⊥ c)", "relative_intensity": 0, "raman_active": false, "kinetic_energy": "Ba 97%"}, {"frequency_cm-1": 103, "symmetry": "E2g", "relative_intensity": null, "raman_active": true, "kinetic_energy": "Ba 99%"}, {"frequency_cm-1": 125, "symmetry": "B2u", "relative_intensity": null, "raman_active": false, "kinetic_energy": "Ba 100%"}, {"frequency_cm-1": 127, "symmetry": "B1g", "relative_intensity": null, "raman_active": false, "kinetic_energy": "Ba 100%"}, {"frequency_cm-1": 153, "symmetry": "A1g", "relative_intensity": null, "raman_active": true, "kinetic_energy": "Ba 100%"}, {"frequency_cm-1": 195, "symmetry": "A2u (∥ c)", "relative_intensity": 78, "raman_active": false, "kinetic_energy": "N 98%", "motion": "stretches Ba–N"}, {"frequency_cm-1": 216, "symmetry": "E2u", "relative_intensity": null, "raman_active": false, "kinetic_energy": "N 100%", "motion": "stretches Ba–N"}, {"frequency_cm-1": 329, "symmetry": "E1u (⊥ c)", "relative_intensity": 100, "raman_active": false, "kinetic_energy": "N 97%", "motion": "stretches Ba–N"}, {"frequency_cm-1": 447, "symmetry": "B2u", "relative_intensity": null, "raman_active": false, "kinetic_energy": "N 100%", "motion": "stretches Ba–N"}]}, "structure": {"cell": {"a": 7.616, "c": 6.668}, "sites": [["Ba", "6h", 0.8413, 0.6826, 0.25], ["Bi", "2c", "1/3", "2/3", 0.25], ["N", "2a", 0, 0, 0]], "relaxed_in": "r²SCAN+rVV10", "starting_structure": "a calculated one from the Materials Project"}, "ground_state": {"method": "r²SCAN+rVV10", "program": "dft", "energy_above_hull_meV_per_atom": 0, "magnetic_order": "none"}, "notes_on_the_results": {"notes": ["The Born charges, as means over directions and each element's atoms, are 2.69 for Ba, −3.50 for Bi and −4.58 for N.", "The remaining notes are on the crystal's structure and ground state.", "Learned potentials relaxed some other structures of this formula and put them higher, and DFT didn't calculate them, so one may still be lower."]}, "run_times": {"this_property": ["r²SCAN+rVV10 finite-difference Γ-point phonons with their ground state (10 atoms, 80 k-points): 38 s on 16 vCPUs (AMD EPYC).", "r²SCAN DFPT permittivity and Born charges with their ground state (10 atoms, 80 k-points, 252-point k-mesh for the density and further k-points of its own for the field's response): 51 s on 16 vCPUs (AMD EPYC).", "Together these used 24 vCPU-minutes."]}}